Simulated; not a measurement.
{"formula": "SrRh5As2", "space_group": "Immm", "property": "relaxed structure and formation energy", "method": {"name": "r²SCAN", "program": "dft", "known_error": "On compounds other than oxides and halides in our tests, it missed measured formation enthalpies by 0.06 eV per atom and volumes by 1.6% on average. Its competing phases and elements may have used any of our builds. Put on one zero, their energies agreed within 0.13 meV per atom in nine of ten, but about one magnetic run in fifty ended in another state."}, "notes": ["A learned potential took the relaxation's first steps, and DFT finished it. No distortion of lower symmetry was looked for, except any that an order of spins or orbitals brings, so the crystal may be unstable against one.", "The hull is built from a list of measured and predicted phases of these elements, in the same method. Most of those were relaxed by a learned potential and then loosely by DFT, which in a few left the potential's cell as it was.", "In our tests the cohesive energies of 22 transition metals missed by 0.4 eV per atom on average, and a compound carries its elements' errors in proportion.", "The states at the Fermi level are averaged over about 0.1 eV.", "A label such as Rh1 counts that element's sites, in the structure's order.", "The formation energy is relative to fcc Sr (ferromagnetic in r²SCAN, unlike the real metal; the moments lower that metal by about 8 meV per Sr atom), fcc Rh and black As (not its usual form).", "Our list of phases has no other structure of this formula, so none was compared."], "values": {"formation_energy_eV_per_atom": -0.557, "energy_above_hull_meV_per_atom": 28, "cohesive_energy_eV_per_atom": 4.9, "band_gap_eV": 0.0, "states_at_fermi_level_per_eV_per_atom": 0.51, "unenhanced_sommerfeld_coefficient_mJ_per_K2_per_mol_of_atoms": 1.21, "density_g_per_cm3": 9.27, "volume_Å3_per_atom": 16.83, "magnetic_order": "none", "dimensions_of_bonding": 3, "is_polar": false, "nearest_neighbours_Å": {"Rh–As": 2.35, "Sr–As": 3.19}, "neighbours": {"Sr": "4 As at 3.19 Å [SrAs₄ square, angles 77 to 103°]", "Rh1": "2 As at 2.35 Å (180° apart) and 8 Rh at 2.81 Å", "Rh2": "3 As (1 at 2.39 and 2 at 2.56 Å) and 6 Rh at 2.71 to 2.92 Å", "As": "7 Rh (1 at 2.35, 2 at 2.39 and 4 at 2.56 Å) and 2 Sr at 3.19 Å"}, "shortest_distances_of_other_pairs_Å": {"Sr–Rh": 3.27, "Sr–Sr": 3.96}, "lowest_mixture_of_other_formulas": [{"formula": "Sr2Rh12As7", "space_group": "P-3", "share_of_atoms": 0.525, "formation_energy_eV_per_atom": -0.686, "structure_is_by_analogy": true}, {"formula": "Rh", "share_of_atoms": 0.25}, {"formula": "SrRhAs", "space_group": "P2_13", "share_of_atoms": 0.225, "formation_energy_eV_per_atom": -0.998, "structure_is_from": "OQMD"}], "energy_above_that_mixture_meV_per_atom": 28}, "structure": {"cell": {"a": 3.958, "b": 7.006, "c": 9.711}, "sites": [["Sr", "2a", 0, 0, 0], ["Rh", "2d", 0.5, 0, 0.5], ["Rh", "8l", 0, 0.1932, 0.3499], ["As", "4j", 0.5, 0, 0.2576]], "relaxed_in": "r²SCAN", "before_relaxation": {"source": "a calculated one from the Alexandria database", "space_group": "Immm", "cell": {"a": 3.975, "b": 7.093, "c": 9.796}, "sites": [["Sr", "2a", 0, 0, 0], ["Rh", "2d", 0.5, 0, 0.5], ["Rh", "8l", 0, 0.1939, 0.3505], ["As", "4j", 0.5, 0, 0.2572]]}}, "notes_on_the_results": {"notes": ["Through its 4 As, Sr shares edges with 2 Sr and 4 Rh, and corners with 20 Rh. Through its 2 As, Rh1 shares corners with 4 Sr and 12 Rh (Rh–As–Rh 70 to 116°). Through its 3 As, Rh2 shares edges with 1 Sr and 3 Rh, and corners with 4 Sr and 12 Rh (Rh–As–Rh 70 to 139°).", "The relaxed crystal is itself among the listed phases, one from Alexandria.", "No lower state came from starting with parallel spins."]}, "run_times": {"relaxation_and_ground_state": ["The learned potential PET-MAD, first guess at the structure, which DFT may not use (8 atoms): 13 s on 4 vCPUs (AMD EPYC).", "r²SCAN single point, 5 runs (8 atoms): from 9 s (72 k-points, spin-polarised) to 20 s (675 k-points) on 4 vCPUs (AMD EPYC), summing to 71 s.", "r²SCAN relaxation (8 atoms, 288 k-points, 5 steps): 7 s on 16 vCPUs (AMD EPYC).", "r²SCAN single point with band energies (8 atoms, 320 k-points, bands at 286 k-points): 13 s on 16 vCPUs (AMD EPYC).", "Together these used 11 vCPU-minutes."]}}